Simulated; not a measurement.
{"formula": "PtAgZn2", "space_group": "P4/mmm", "property": "orbital make-up of the electronic states", "method": {"name": "r²SCAN, with Löwdin's projections of the states", "program": "our DFT code", "known_error": "In our tests on 61 crystals, our DFT code and VASP agreed within 0.05 eV on a centre and 1 point on a share nine times in ten, but another choice of orbitals often changes a share by 10 to 60% of itself, and typically moves a centre by 0.1 eV, or by 0.3 for an early metal's d and 0.7 for a metal's p."}, "notes": ["Our DFT code projects the states on free atoms' orbitals, made orthogonal by Löwdin's method, and our own script averages over energy, so counts and shares are approximate.", "A shell's centre is the mean energy of the middle 80% of its filled states, over all its element's atoms, and its marks are the means around their 10% and 90% points. Its count includes its share of the bonds, so a formally empty shell has one too.", "In our tests against measurement (in arXiv:1505.05245 and arXiv:2007.11150), r²SCAN put the d states of Zn and Cd 1.6 to 3.2 eV too high.", "Energies are from the Fermi level, and states are counted down to −12 eV, or −17 for Zn 3d. A shell may have gaps between its marks, so its centre is a mean and needn't be a level. Weight in a distant band can pull a mark far out, and the centre too.", "Densities of states are of both spins, and are converged to about 5%, except beside narrow peaks and in dips. Those at the Fermi level are averaged over about 0.1 eV, so beside a steep edge they take in its tail.", "These states are calculated without spin–orbit coupling, which would split Pt 5d."], "caution": "Some of these results are doubtful; see the notes after them.", "structure": {"cell": {"a": 2.84, "c": 7.39}, "sites": [["Pt", "1a", 0, 0, 0], ["Ag", "1b", 0, 0, 0.5], ["Zn", "2h", 0.5, 0.5, 0.2345]], "relaxed_in": "r²SCAN", "starting_structure": "a calculated one from the Alexandria database"}, "values": {"filled_shells": {"Pt 5d": {"electrons_per_atom": 9.3, "centre_eV": -3.79, "lower_mark_eV": -6.6, "upper_mark_eV": -2.0}, "Ag 4d": {"electrons_per_atom": 9.9, "centre_eV": -5.52, "lower_mark_eV": -7.0, "upper_mark_eV": -4.4}, "Zn 3d": {"electrons_per_atom": 10.0, "centre_eV": -7.82, "lower_mark_eV": -8.3, "upper_mark_eV": -6.9}}, "states_at_the_fermi_level_per_eV_per_atom": 0.21, "mean_states_per_eV_per_atom_in_ranges_from_the_fermi_level": {"−1.5 to 0 eV": 0.24, "−0.3 to 0 eV": 0.2, "0 to 0.3 eV": 0.26, "0 to 1.5 eV": 0.28}, "shares_at_the_fermi_level_percent": {"Pt 5d": 17, "Ag 4d": 4, "Zn 3d": 1, "the rest": 78}, "states_at_the_fermi_level_per_eV_per_atom_of_its_element": {"Pt 5d": 0.14, "Ag 4d": 0.034, "Zn 3d": 0.006}}, "ground_state": {"method": "r²SCAN", "program": "our DFT code", "energy_above_hull_meV_per_atom": 51, "magnetic_order": "none"}, "notes_on_the_results": {"notes": ["Within 1.5 eV of the Fermi level the density of states, per eV and atom and averaged over about 0.1 eV, is highest (0.34) at the lower end of that range. Within 1.5 eV of the Fermi level it is lowest (0.19) at −0.10 eV.", "The rest of the states lies in shells that aren't named, such as most elements' outer s, or in no orbital, as between the atoms. At the Fermi level it is so large that the named shells are a poor description. Most metals' empty p shells aren't projected on, so their neighbours' counts and shares take in part of that weight.", "The remaining notes are on the crystal's structure and ground state.", "Another structure of this formula, one built by analogy in space group Fm-3m, lies 13 meV per atom below the crystal."]}, "run_times": {"this_property": ["Our DFT code, r²SCAN single point with density of states (4 atoms, 720 k-points, 4,761-point k-mesh for the density of states): 27 s on 4 vCPUs (Intel Xeon)."]}}